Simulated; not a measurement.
{"property": "binding of a point defect to a dislocation", "host": "ZnS", "host_structure": "zinc-blende", "dislocation": "30° Shockley partial", "burgers_vector": "1/6⟨112⟩, 2.20 Å long", "line": "⟨110⟩", "glide_plane": "{111}", "core": "S core", "form": "glide set, unreconstructed", "defect": "Zn vacancy", "series": ["Substitutes for Zn, and its vacancy, at the 30° Shockley partial (S core) in ZnS, by defect", "Zn vacancy at the dislocations of ZnS, by dislocation"], "definition": "The defect's energy in the perfect crystal less that at its best place found at the core, each over the same cell without it, so that a positive value means attraction. The defect is defined by the atoms added and removed, and may take any shape. The main value has the Fermi level at the middle of each method's own gap, and on each side the charge that HSE06 makes stable there, among those found. The cores' own bands keep their filling.", "cell": "A periodic cell of 576 atoms, 15.2 Å long along the line, has two straight dislocations of opposite sign, joined by a ribbon of intrinsic stacking fault. Each lies 18 Å from the nearest other, and the cell was strained to cancel its mean stress, except along the line. The two cores are chemically unlike, and can carry opposite charges, which shifts each one's electrostatic potential. One dislocation takes the defect.", "method": "Plane-wave PAW DFT in our DFT code, at 0 K, with no vibrations or spin–orbit coupling. Every run has a cutoff of 330 eV (the middle of its fade, and below the program's default for many elements) and Gaussian smearing of 0.01 eV. r²SCAN relaxed the structures, at its own lattice. The values in HSE06 and a dielectric-dependent r²SCAN hybrid (18.4% exact exchange, which is 1/ε∞ in r²SCAN) are single points on those. Each supercell's energy follows our DFT code's search for lower electronic states, magnetic ones included. The reference is a perfect supercell of 576 atoms with the same length along the line. Forces are under 0.02 eV/Å, at the k-point (¼, ¼, ¼). Charged cells have Kumagai and Oba's correction, with r²SCAN's static permittivity (a mean of 8.5), and the two cells are aligned by the potential at the atoms farthest from the cores. A charge counts only where our own test finds its carriers bound to the defect, and not spread through the cell or along a core. A carrier that only a hybrid's own relaxation would trap is missed.", "search": "At the core the learned potential PET-MAD made 56 relaxations, from unlike sites and from random leaps. At each charge of the main search another learned potential relaxed 36 starts. In 120 more in all, a neighbour had filled the vacancy. DFT relaxed 30 structures: the lowest of those and some sites picked for their strain or bonding, and at other charges its own lowest and some with a bond opened, and some for their likeness to the crystal's best. The perfect crystal was searched likewise, with 13 in DFT. At the charge 0 in the perfect crystal, r²SCAN's lowest state is a triplet, but the energy in HSE06 is that of another structure (4 S at 1.79–2.30 Å from the defect's middle), which in r²SCAN has no net spin and lies 0.09 eV higher.", "known_errors": "This kind of calculation missed its small check against measurements. In Si, r²SCAN binds neutral O 44% and neutral B 90% more strongly than measured, and neutral Au 53% more weakly, though measurements average over sites. A weaker check of sites, mostly against images of nitride alloys, passed with 9 of 10: in eight cases in GaN, AlN and diamond (four from one experiment) r²SCAN puts the solute on the observed side of the core, as its size alone would, and in GaN it picks the dislocation that gathers more Al, but not the one that gathers more Mg. Binding energies in other hosts, and the charge levels, are unchecked. In 15 repeats, a cell with 1.8 times the atoms changed r²SCAN's binding by 0.025 eV (3%) on average, and by up to 0.08 eV (20%) for a charged dopant in GaAs. In 5, a longer line changed it by 0.016 eV (1%) on average. In 29 random cases, two searches from different seeds, one twice as wide and neither with exchanges of atoms, gave main values within 0.05 eV in 25. For a vacancy and an interstitial in SiC they differed by 0.6 and 0.7 eV (19 and 66%). In 6 cases the energy at some charge differed by over 0.1 eV, so the other charges and the levels are less sure. On 67 bindings in 14 semiconductors, r²SCAN in VASP differed by 0.024 eV (2%) on average, and at most by 0.18 eV (43%), for Cu in InP. That leaves out five in which VASP ended in another spin state, and those in which it gave no value. In 58 tests of r²SCAN, PBEsol and RPBE on small cells, these settings gave forces within 0.5% of those at 600 eV with the default cores.", "charge": {"at_the_core": 0, "in_the_perfect_crystal": -2}, "binding_energy_eV": {"r²SCAN": 0.25, "HSE06": 0.73, "dielectric-dependent r²SCAN hybrid": 0.5}, "by_charge": {"+3": {"r²SCAN at the core": "4 S at 2.29–2.52 Å from the defect's middle, 1.0 μB, but not stable while the clean core is neutral, so the core itself may hold these carriers", "r²SCAN in the perfect crystal": "not calculated"}, "+2": {"r²SCAN at the core": "4 S at 2.28–2.49 Å from the defect's middle, 0.0 μB, but not stable while the clean core is neutral, so the core itself may hold these carriers", "r²SCAN in the perfect crystal": "1 S at 2.11 Å from the defect's middle, 0.0 μB"}, "+1": {"r²SCAN at the core": "4 S at 2.29–2.48 Å from the defect's middle, 1.0 μB, but not stable while the clean core is neutral, so the core itself may hold these carriers", "r²SCAN in the perfect crystal": "4 S at 2.28–2.30 Å from the defect's middle, 3.0 μB"}, "0": {"r²SCAN at the core": "4 S at 2.31–2.48 Å from the defect's middle, 0.0 μB", "r²SCAN in the perfect crystal": "4 S at 2.29–2.30 Å from the defect's middle, 2.0 μB", "binding_eV": {"r²SCAN": 2.1, "HSE06": 2.21}}, "−1": {"r²SCAN at the core": "4 S at 2.19–2.44 Å from the defect's middle, 1.0 μB", "r²SCAN in the perfect crystal": "4 S at 2.26–2.29 Å from the defect's middle, 1.0 μB"}, "−2": {"r²SCAN at the core": "4 S at 2.19–2.45 Å from the defect's middle, 0.0 μB", "r²SCAN in the perfect crystal": "4 S at 2.25 Å from the defect's middle, 0.0 μB"}}, "charge_levels": {"about": "Transitions between the charges that count, in eV above the perfect crystal's valence edge, so with no shallow, hydrogen-like ones. HSE06 has only the charges that r²SCAN makes stable, or nearly so, in or near its gap, at the core or in the crystal. The core's are given only within the window in which the clean core stays neutral, as judged by the clean array's bands and by opening or forming a bond to trap two carriers, with like trials of one.", "r²SCAN": {"crystal's_gap": 2.71, "in_the_perfect_crystal": {"+2/0": 0.05, "0/−1": 0.23, "−1/−2": 0.63}, "window": [0.99, 2.47], "at_the_core": {"0/−2": 1.72}, "binding_eV_with_the_Fermi_level_at_the_window's_ends": [0.98]}, "HSE06": {"crystal's_gap": 3.38, "in_the_perfect_crystal": {"+2/0": 0.6, "0/−2": 0.95}, "window": [1.42, 3.14], "at_the_core": {"0/−2": 2.33}, "binding_eV_with_the_Fermi_level_at_the_window's_ends": [1.27]}}, "by_place": {"about": "r²SCAN's binding at each unlike place that it relaxed, with the charge −2 there and in the perfect crystal. It leaves out 1 where the defect didn't hold that charge or the other dislocation changed, which may be lower.", "columns": ["x from the core's middle (Å)", "y", "the clean site's volume (% over the crystal's)", "nearest atoms", "binding (eV)"], "rows": [[9.3, -8.6, 0.0, "4 S at 2.25–2.26 Å from the defect's middle", 0.02, "between the dislocations"], [1.0, 3.7, 4.2, "4 S at 2.19–2.45 Å from the defect's middle"], [-2.4, 3.7, 1.0, "4 S at 2.24–2.39 Å from the defect's middle"], [3.6, -2.4, -0.7, "4 S at 2.17–2.30 Å from the defect's middle"], [2.2, 0.6, -0.4, "4 S at 1.90–2.49 Å from the defect's middle"]]}, "structures_in_r²SCAN": {"about": "Of the main states. Atoms are given in Å from the middle of the defect, with z along the line, and at the core y normal to {111}. The crystal's nearest neighbours are 2.33 Å apart.", "clean_core": {"period_ang": 3.81, "in_7.62_ang_of_line": {"rings_of_3_4_5_or_7_atoms": {}, "atoms_without_their_four_usual_neighbours": {"S bonded to 3 Zn": 2}}, "shortest_and_longest_bonds_ang": {"Zn–S": [2.24, 2.51]}, "least_and_greatest_bond_angle_deg": [86, 135]}, "at_the_core": {"ang_from_the_core's_middle": 2.2, "side": "away from the extra half-plane (stretched)", "clean_site's_Voronoi_volume_percent_over_the_crystal's": -0.4, "clean_site's_neighbours": {"S": 4}, "nearest_atoms": "4 S at 2.31–2.48 Å from the defect's middle", "ang_off_its_site": 0.25, "host_atoms_that_moved_over_0.3_bonds": 1, "moment_added_to_the_cell_muB": 0.0, "atoms": ["S 1.34 -0.57 -1.79", "S -0.10 2.35 -0.46", "S -1.79 -0.76 1.48", "S 1.45 -0.74 1.87", "Zn -1.70 -2.99 0.65", "Zn -1.17 3.09 1.38", "Zn 1.50 -2.81 -1.65", "Zn 0.30 0.11 -3.70", "Zn 2.05 3.12 -0.34", "Zn 0.46 0.09 3.72", "S -0.69 -3.66 -1.38", "Zn 3.53 0.09 1.83", "Zn 3.47 0.11 -1.97", "Zn -3.86 0.16 1.00", "Zn 1.61 -2.96 2.17", "S -1.76 -0.84 3.60", "Zn -1.15 3.19 -2.31", "S -0.01 2.39 3.40"]}, "in_the_perfect_crystal": {"nearest_atoms": "4 S at 2.25 Å from the defect's middle", "ang_off_its_site": 0.0, "host_atoms_that_moved_over_0.3_bonds": 0, "moment_added_to_the_cell_muB": 0.0, "charge_correction_eV": 0.37, "atoms": ["S 1.06 -0.75 -1.83", "S 1.06 -0.75 1.83", "S -2.12 -0.75 0.00", "S 0.00 2.25 0.00", "Zn 2.10 3.07 0.00", "Zn -2.19 -3.00 0.00", "Zn 1.10 -3.00 1.90", "Zn 3.20 -0.03 -1.90", "Zn -1.05 3.07 -1.82", "Zn -3.24 -0.03 -1.82", "Zn 3.20 -0.03 1.90", "Zn 1.10 -3.00 -1.90", "Zn -3.24 -0.03 1.82", "Zn -1.05 3.07 1.82", "Zn 0.05 -0.03 3.72", "Zn 0.05 -0.04 -3.72"]}}, "run_times": ["r²SCAN relaxation of the host alone in the dipole's cell, with a search for lower electronic states, in our DFT code (576 atoms): 43 s on one H100.", "a search of a defect's sites and shapes, with the learned potential PET-MAD, 2 runs (576 atoms): 282 to 410 s each on 16 vCPUs (AMD EPYC 9755).", "r²SCAN relaxation of the defect in the dipole's cell, with a search for lower electronic states, in our DFT code, 30 runs (575 atoms): 38 to 348 s each on one H100.", "relaxations with a learned potential, and not DFT, 20 runs (575 atoms): 4 to 21 s each on one shared H100.", "HSE06 single point of the defect in the dipole's cell, with a search for lower electronic states, in our DFT code, 5 runs (575 atoms): 90 to 126 s each on one H100.", "HSE06 single point of the host alone in the dipole's cell, with a search for lower electronic states, in our DFT code (576 atoms): 93 s on one H100.", "r²SCAN relaxation of carriers that the clean core traps, in the dipole's cell, with a search for lower electronic states, in our DFT code, 7 runs (576 atoms): 48 to 412 s each on one H100.", "HSE06 single point of carriers that the clean core traps, in the dipole's cell, with a search for lower electronic states, in our DFT code, 3 runs (576 atoms): 89 to 92 s each on one H100.", "r²SCAN relaxation of the host after the guest has left, in the dipole's cell, with a search for lower electronic states, in our DFT code, 2 runs (576 atoms): 44 to 46 s each on one H100.", "dielectric-dependent r²SCAN hybrid single point of the defect in the dipole's cell, with a search for lower electronic states, in our DFT code (575 atoms): 126 s on one H100.", "dielectric-dependent r²SCAN hybrid single point of the host alone in the dipole's cell, with a search for lower electronic states, in our DFT code (576 atoms): 127 s on one H100.", "r²SCAN relaxation of the host alone in the perfect supercell, with a search for lower electronic states, in our DFT code (576 atoms): 36 s on one H100.", "r²SCAN relaxation of the defect in the perfect supercell, with a search for lower electronic states, in our DFT code, 13 runs (575 atoms): 37 to 611 s each on one H100.", "HSE06 single point of the defect in the perfect supercell, with a search for lower electronic states, in our DFT code, 6 runs (575 atoms): 90 to 259 s each on one H100.", "HSE06 single point of the host alone in the perfect supercell, with a search for lower electronic states, in our DFT code (576 atoms): 92 s on one H100.", "dielectric-dependent r²SCAN hybrid single point of the defect in the perfect supercell, with a search for lower electronic states, in our DFT code (575 atoms): 126 s on one H100.", "dielectric-dependent r²SCAN hybrid single point of the host alone in the perfect supercell, with a search for lower electronic states, in our DFT code (576 atoms): 130 s on one H100."]}